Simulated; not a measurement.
{"formula": "Rb2AgSn3S8", "space_group": "R3m", "property": "magnetic ground state among collinear orders", "method": {"name": "r²SCAN+rVV10", "program": "dft", "known_error": "On metals with no moment on V to Ni or in an f shell in our tests, it told rightly whether a magnet has a net moment or is an antiferromagnet in 4 of 7, gave moments to 7 of 18 that have no magnetic order, and made weak magnets' moments several times too large. Its competing phases and elements may have used any of our builds. Put on one zero, their energies agreed within 0.13 meV per atom in nine of ten, but about one magnetic run in fifty ended in another state."}, "notes": ["The moments are spins alone, and a site's is that within a sphere whose radius is about 0.4 of its atom's shortest bond.", "A label such as S3 counts that element's sites, in the structure's order.", "The values with spin–orbit coupling rest on a further run, with no atom moved and the spins started along c. All the others leave it out.", "r²SCAN+rVV10 can give a metal moments that are too large, or that the real one lacks, and can choose the wrong order."], "caution": "Some of these results are doubtful; see the notes after them.", "structure": {"cell": {"a": 7.443, "c": 24.749}, "sites": [["Rb", "3a", 0, 0, 0], ["Rb", "3a", 0, 0, 0.35], ["Ag", "3a", 0, 0, 0.5021], ["Sn", "9b", 0.1643, 0.8357, 0.8329], ["S", "3a", 0, 0, 0.2239], ["S", "3a", 0, 0, 0.7714], ["S", "9b", 0.1612, 0.8388, 0.1092], ["S", "9b", 0.1718, 0.8282, 0.558]], "relaxed_in": "r²SCAN+rVV10", "starting_structure": "a calculated one from the Alexandria database"}, "values": {"magnetic_order": "antiferromagnetic", "kind_of_order_is_decided_in_this_method": false, "net_moment_μB_per_formula_unit": 0.0, "site_moments_μB": {"Ag": [0.25, -0.25], "S3": [0.09, -0.09], "S4": [0.11, -0.11]}, "with_spin_orbit": {"sizes_of_spin_moments_μB": {"Ag": 0.25}}, "without_it_on_the_same_k_points": {"sizes_of_spin_moments_μB": {"Ag": 0.25}}, "list_of_orders": [{"order": "the ground state's order (spins opposed in all of the Ag–Ag pairs at 9.30 Å)", "energy_meV_per_magnetic_atom": -1.2}, {"order": "parallel spins", "energy_meV_per_magnetic_atom": 0}, {"order": "no moments", "energy_meV_per_magnetic_atom": 33}]}, "ground_state": {"method": "r²SCAN+rVV10", "program": "dft", "energy_above_hull_meV_per_atom": 55}, "notes_on_the_results": {"notes": ["By their coarse meshes of k-points, the list's energies can be several meV off.", "The magnetic order is undecided, since the lowest states are too close to rank with confidence. One of them has a net moment of 1.0 μB per formula unit, and the values are for another. Spins are parallel out to 7.44 Å, and opposed in all of the Ag–Ag pairs at 9.30 Å and in all at 11.91 Å. The spins form alternating (001) layers, 8.2 Å apart. With its spins parallel, the net moment is 1.00 μB per formula unit, which counts the spin outside the spheres too. The spins lie 7.4 Å or more apart and hardly couple, so they would be paramagnetic at all but the lowest temperatures.", "This is the lowest state found from seven collinear starts. The list's distances and energies, per Ag, are from rougher runs with fewer k-points, on the structure relaxed from parallel spins. With the full k-points, and relaxed only where that promised a gain, this state lies 0.7 meV per Ag below parallel spins. Relaxing this order promised next to no gain, so its structure is the one to which the parallel start relaxed.", "The Ag ions lie on a symmetry axis and, by a rough count from the net moment, may have their d level partly filled. Uniform strains that split it led to no clearly lower state, but no run started from a Jahn–Teller distortion that alternates from ion to ion. So r²SCAN+rVV10 could have missed a gap that needs such a distortion, or an order of the orbitals or charges.", "The ground state's Fermi level lies about 0.3 eV below a gap of about 0.6 eV, with 2 holes between them for every 28 atoms."]}}